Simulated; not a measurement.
{"formula": "HfMo3", "space_group": "Immm", "property": "orbital make-up of the electronic states", "method": {"name": "r²SCAN, with Löwdin's projections of the states", "program": "our DFT code", "known_error": "In our tests on 61 crystals, our DFT code and VASP agreed within 0.05 eV on a centre and 1 point on a share nine times in ten, but another choice of orbitals often changes a share by 10 to 60% of itself, and typically moves a centre by 0.1 eV, or by 0.3 for an early metal's d and 0.7 for a metal's p."}, "notes": ["Our DFT code projects the states on free atoms' orbitals, made orthogonal by Löwdin's method, and our own script averages over energy, so counts and shares are approximate.", "A shell's centre is the mean energy of the middle 80% of its filled states, over all its element's atoms, and its marks are the means around their 10% and 90% points. Its count includes its share of the bonds, so a formally empty shell has one too.", "Energies are from the Fermi level, and states are counted down to −17 eV. A shell may have gaps between its marks, so its centre is a mean and needn't be a level. Weight in a distant band can pull a mark far out, and the centre too.", "Densities of states are of both spins, and are converged to about 5%, except beside narrow peaks and in dips. Those at the Fermi level are averaged over about 0.1 eV, so beside a steep edge they take in its tail.", "The rest of the states lies in shells that aren't named, such as most elements' outer s, or in no orbital, as between the atoms. Most metals' empty p shells aren't projected on, so their neighbours' counts and shares take in part of that weight.", "These states are calculated without spin–orbit coupling, which would split Hf 5d."], "values": {"filled_shells": {"Hf 5d": {"electrons_per_atom": 3.0, "centre_eV": -2.17, "lower_mark_eV": -4.0, "upper_mark_eV": -0.5}, "Mo 4d": {"electrons_per_atom": 5.2, "centre_eV": -2.23, "lower_mark_eV": -4.0, "upper_mark_eV": -0.7}}, "states_at_the_fermi_level_per_eV_per_atom": 0.58, "mean_states_per_eV_per_atom_in_ranges_from_the_fermi_level": {"−1.5 to 0 eV": 1.11, "−0.3 to 0 eV": 0.6, "0 to 0.3 eV": 0.57, "0 to 1.5 eV": 0.62}, "shares_at_the_fermi_level_percent": {"Mo 4d": 61, "Hf 5d": 22, "the rest": 17}, "states_at_the_fermi_level_per_eV_per_atom_of_its_element": {"Hf 5d": 0.52, "Mo 4d": 0.47}}, "structure": {"cell": {"a": 3.228, "b": 4.551, "c": 9.124}, "sites": [["Hf", "2a", 0, 0, 0], ["Mo", "2c", 0.5, 0.5, 0], ["Mo", "4j", 0.5, 0, 0.2608]], "relaxed_in": "r²SCAN", "starting_structure": "a calculated one from the Alexandria database"}, "ground_state": {"method": "r²SCAN", "program": "our DFT code", "energy_above_hull_meV_per_atom": 69, "magnetic_order": "none"}, "notes_on_the_results": {"notes": ["Within 1.5 eV of the Fermi level the density of states, per eV and atom and averaged over about 0.1 eV, is highest (1.53) at −1.05 eV. It stays above half of that from −2.73 to −0.28 eV, which reaches beyond those 1.5 eV. Within 1.5 eV of the Fermi level it is lowest (0.50) at +0.40 eV."]}, "run_times": {"this_property": ["Our DFT code, r²SCAN single point with density of states (4 atoms, 12×12×12 k-mesh, 22×22×22 k-mesh for the density of states): 23 s on 16 vCPUs (AMD EPYC)."]}}